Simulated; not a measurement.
{"formula": "Ti4V2In5", "space_group": "P2/m", "property": "relaxed structure and formation energy", "method": {"name": "r²SCAN", "program": "dft", "known_error": "On alloys and other crystals with few anions or none in our tests, it missed measured formation enthalpies by 0.05 eV per atom and volumes by 1.5% on average. Its competing phases and elements may have used any of our builds. Put on one zero, their energies agreed within 0.13 meV per atom in nine of ten, but about one magnetic run in fifty ended in another state."}, "notes": ["A learned potential took the relaxation's first steps, and DFT finished it. No distortion of lower symmetry was looked for, except any that an order of spins or orbitals brings, so the crystal may be unstable against one.", "The hull is built from a list of measured and predicted phases of these elements, in the same method. Most of those were relaxed by a learned potential and then loosely by DFT, which in a few left the potential's cell as it was.", "In our tests the cohesive energies of 22 transition metals missed by 0.4 eV per atom on average, and a compound carries its elements' errors in proportion.", "The states at the Fermi level are averaged over about 0.1 eV.", "A label such as Ti1 counts that element's sites, in the structure's order.", "The formation energy is relative to ω-Ti (lower in r²SCAN than its usual form), bcc V and tetragonal In.", "Our list of phases has no other structure of this formula, so none was compared."], "caution": "Some of these results are doubtful; see the notes after them.", "structure": {"cell": {"a": 7.541, "b": 3.114, "c": 8.911, "beta": 97.82}, "sites": [["Ti", "2m", 0.2622, 0, 0.5753], ["Ti", "2m", 0.3137, 0, 0.1649], ["V", "2n", 0.44, 0.5, 0.3936], ["In", "1b", 0, 0.5, 0], ["In", "2n", 0.0502, 0.5, 0.3323], ["In", "2n", 0.3499, 0.5, 0.8648]], "relaxed_in": "r²SCAN", "before_relaxation": {"source": "a calculated one from the Alexandria database", "space_group": "P2/m", "cell": {"a": 7.653, "b": 3.085, "c": 8.986, "beta": 97.07}, "sites": [["Ti", "2m", 0.2663, 0, 0.5773], ["Ti", "2m", 0.3094, 0, 0.1633], ["V", "2n", 0.4365, 0.5, 0.3875], ["In", "1b", 0, 0.5, 0], ["In", "2n", 0.0496, 0.5, 0.3349], ["In", "2n", 0.3519, 0.5, 0.8667]]}}, "values": {"formation_energy_eV_per_atom": -0.142, "energy_above_hull_meV_per_atom": 71, "cohesive_energy_eV_per_atom": 3.78, "band_gap_eV": 0.0, "states_at_fermi_level_per_eV_per_atom": 0.35, "unenhanced_sommerfeld_coefficient_mJ_per_K2_per_mol_of_atoms": 0.82, "density_g_per_cm3": 6.95, "volume_Å3_per_atom": 18.85, "magnetic_order": "antiferromagnetic", "kind_of_order_is_decided_in_this_method": false, "net_moment_μB_per_formula_unit": 0.0, "dimensions_of_bonding": 3, "is_polar": false, "nearest_neighbours_Å": {"V–V": 1.99, "Ti–V": 2.64, "V–In": 2.92, "In–In": 2.93}, "neighbours": {"Ti1": "4 V (2 at 2.72 and 2 at 2.73 Å), 6 In (2 at 2.95, 2 at 3.01 and 2 at 3.03 Å) and 2 Ti at 3.11 Å", "Ti2": "2 V at 2.64 Å (72° apart), 8 In at 3.02 to 3.14 Å and 2 Ti at 3.11 Å", "V": "3 V (1 at 1.99 and 2 at 3.11 Å), 6 Ti (2 at 2.64, 2 at 2.72 and 2 at 2.73 Å) and 2 In at 2.92 and 2.97 Å", "In1": "6 In (2 at 2.93, 2 at 3.05 and 2 at 3.11 Å) and 4 Ti at 3.04 Å", "In2": "1 V at 2.92 Å, 5 In at 2.93 to 3.28 Å and 6 Ti (2 at 2.95, 2 at 3.03 and 2 at 3.07 Å)", "In3": "1 V at 2.97 Å, 6 Ti (2 at 3.01, 2 at 3.02 and 2 at 3.14 Å) and 5 In at 3.05 to 3.28 Å"}, "lowest_mixture_of_other_formulas": [{"formula": "TiIn", "space_group": "P4/mmm", "share_of_atoms": 0.606, "formation_energy_eV_per_atom": -0.263, "structure_is_from": "the Materials Project"}, {"formula": "Ti2In5", "space_group": "P4/mbm", "share_of_atoms": 0.212, "formation_energy_eV_per_atom": -0.251, "structure_is_from": "the Materials Project"}, {"formula": "V", "share_of_atoms": 0.182}], "energy_above_that_mixture_meV_per_atom": 71}, "notes_on_the_results": {"notes": ["The magnetic order is undecided, since the lowest states are too close to rank with confidence. Only some starts reach its moments, and DFT often gives such a metal moments that the real one lacks, so this one's may not be real."]}, "run_times": {"relaxation_and_ground_state": ["The learned potential PET-OMat, first guess at the structure, which DFT may not use (11 atoms): 9 s on 4 vCPUs (AMD EPYC).", "r²SCAN single point, 5 runs (11 atoms): from 20 s (240 k-points, light settings) to 22 s (256 k-points, light settings) on 4 vCPUs (Intel Xeon), summing to 1.8 min.", "r²SCAN single point, 27 runs: from 6 s (11 atoms, 270 k-points, light settings) to 2.0 min (44 atoms, 60 k-points, spin-polarised, light settings) on 16 vCPUs, summing to 15 min.", "r²SCAN relaxation, 5 runs: from 11 s (11 atoms, 180 k-points, 4 steps) to 90 s (22 atoms, 240 k-points, spin-polarised, 4 steps) on 16 vCPUs, summing to 4.1 min.", "r²SCAN single point with band energies (22 atoms, 240 k-points, bands at 182 k-points, spin-polarised): 2.4 min on 16 vCPUs (Intel Xeon).", "Together these used 5.9 vCPU-hours."]}}